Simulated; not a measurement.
{"formula": "Li2VO(SO4)2", "space_group": "I4cm", "property": "magnetic ordering temperature, exchange couplings and magnons", "method": {"name": "r²SCAN+U (U = 1 eV on V) fit to collinear orders' energies, with a classical Monte Carlo", "program": "The DFT code and UppASD 6.0.2", "known_error": "On oxides and fluorides with a U it was mostly too low, and came within a quarter of the measured ordering temperature for 7 of 9 in our first test but only 1 of 11 in a second, where it gave 0.1 to 2 times the measured one, and it was far too high for a ferromagnetic iodide."}, "notes": ["These values belong to the calculated collinear order, which may well not be the real one, and another order would have others.", "The couplings are from the energies of collinear orders, with the relaxed crystal held. 12 runs were made, in cells of up to 56 atoms. The k-meshes have 18 to 27 points.", "The model leaves out anisotropy, which can hold a collinear order against a small gain.", "The Curie–Weiss temperature is much rougher than an ordering temperature, and can have the wrong sign where couplings compete.", "A coupling's neighbours are the number of such pairs that an atom of its first site has, on average.", "With the same couplings, quantum spins S would have mean-field and Curie–Weiss temperatures (S + 1)/S times as large as these classical ones.", "With a U the couplings and magnons may still be too strong. Classical spins order too low, which can hide that in the temperature.", "The remaining notes are on the crystal's structure and ground state.", "r²SCAN+U can choose the wrong magnetic order, or give one to a crystal that really has none.", "A U can give moments to a compound with one d electron that really has none, as it does the metal SrVO₃, and VO₂, whose ions really pair."], "caution": "Some of these results are doubtful; see the notes after them.", "structure": {"cell": {"a": 8.809, "c": 8.732}, "sites": [["Li", "8c", 0.1116, 0.6116, 0], ["V", "4a", 0, 0, 0.1669], ["S", "8c", 0.1953, 0.6953, 0.6426], ["O", "4a", 0, 0, 0.3476], ["O", "8c", 0.1104, 0.6104, 0.5274], ["O", "8c", 0.1552, 0.6552, 0.7969], ["O", "16d", 0.1366, 0.1755, 0.6142]], "relaxed_in": "r²SCAN+U (U = 1 eV on V)", "starting_structure": "a calculated one from the Materials Cloud three-dimensional crystals database, as copied in the data set Massive Atomic Diversity"}, "values": {"neel_temperature_K": null, "mean_field_temperature_K": null, "curie_weiss_temperature_K": -2.1, "model_keeps_the_order": false, "magnon_bandwidth_meV": null, "mean_spins_with_what_they_induce_μB": {"V": 1.0}, "chief_couplings": [{"pair": "V–V", "distance_Å": 4.37, "neighbours": 2, "spins": "opposed", "J_meV": 0.04}, {"pair": "V–V", "distance_Å": 6.23, "neighbours": 4, "spins": "opposed", "J_meV": -0.16}, {"pair": "V–V", "distance_Å": 7.61, "neighbours": 8, "spins": "parallel", "J_meV": 0.0}, {"pair": "V–V", "distance_Å": 8.73, "neighbours": 2, "spins": "parallel", "J_meV": 0.0}, {"pair": "V–V", "distance_Å": 8.81, "neighbours": 4, "spins": "parallel", "J_meV": 0.0}]}, "ground_state": {"method": "r²SCAN+U", "program": "dft", "energy_above_hull_meV_per_atom": 1, "magnetic_order": "antiferromagnetic"}, "notes_on_the_results": {"notes": ["They are fitted to E = −Σ J e·e over pairs of unit vectors, so a positive J favours parallel spins. There are 5 couplings, out to 8.8 Å, which take in those of longer bonds. The fit misses the energies by 0.00 meV per spin, where those energies span 0.71 meV per spin. One of the orders lies 0.08 meV per spin below the calculated order.", "All of one atom's couplings add up to: V +0.55 meV. In such a sum each counts as positive where it favours this order. In the model, parallel spins lie 0.55 meV per spin above this order, with the structure held.", "Cooled in UppASD, the model ends in another collinear order, 0.08 meV per spin below this order. That gain is 23.2% of the cooled state's energy. In that state the V–V pairs at 4.37 Å that are opposed in this order have a mean cosine of +1.00, and the V–V pairs at 7.61 Å that are parallel in this order have a mean cosine of −1.00.", "In a classical Monte Carlo (UppASD) the cooled state orders at 1.9 K, against 2.8 K in mean field. Since that state isn't the collinear order that was calculated, neither of its temperatures is given as a value."]}, "run_times": {"this_property": ["r²SCAN+U single point, 2 runs (28 atoms, 3×3×3 k-mesh, spin-polarised): 20 to 21 s each on 4 vCPUs (AMD EPYC).", "r²SCAN+U single point, 10 runs (56 atoms, spin-polarised): from 18 s (3×3×3 k-mesh) to 33 s (18 k-points) on 16 vCPUs (AMD EPYC), summing to 4.1 min.", "UppASD, classical Heisenberg Monte Carlo temperature scan with the model's ground state (2 spins and 20 couplings per cell, supercells of some thousands of spins): 24 s on 16 vCPUs (AMD EPYC).", "Together these used 75 vCPU-minutes."]}}